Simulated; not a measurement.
{"formula": "C10H4O2S4", "space_group": "P-1", "property": "Bader charges", "method": {"name": "r²SCAN+rVV10, with Bader's analysis of the density", "program": "our DFT code", "known_error": "In our tests on over 100 crystals, our DFT code's and VASP's mean charges of an element differed by 0.01 e in the median, and by about 0.3 e at most, in perchlorates, where our DFT code's match a calculation with all the electrons."}, "notes": ["Sites are numbered by element in the order of the structure's list, and are given only where an element's atoms differ by 0.05 e or more.", "A Bader charge is not an oxidation state: in a salt it's usually smaller, and in an alloy it also counts how the atoms share the space.", "Our own script averages the atoms' charges, and gives any maximum of the density on a bond between two like atoms of a non-metal or metalloid to those atoms."], "caution": "The crystal's structure or ground state is in some doubt; see the notes after the results.", "structure": {"cell": {"a": 7.101, "b": 8.164, "c": 9.364, "alpha": 82.61, "beta": 79.94, "gamma": 70.72}, "sites": [["C", "2i", 0.2224, 0.4179, 0.3132], ["C", "2i", 0.2252, 0.2855, 0.2321], ["C", "2i", 0.2352, 0.5755, 0.2434], ["C", "2i", 0.2372, 0.311, 0.0816], ["C", "2i", 0.2457, 0.6027, 0.0928], ["C", "2i", 0.2454, 0.4703, 0.0116], ["C", "2i", 0.2558, 0.7714, 0.0201], ["C", "2i", 0.2527, 0.8022, 0.8604], ["C", "2i", 0.2569, 0.4982, 0.8522], ["C", "2i", 0.2653, 0.6693, 0.7803], ["H", "2i", 0.2123, 0.3972, 0.4307], ["H", "2i", 0.2184, 0.1609, 0.285], ["H", "2i", 0.2381, 0.6799, 0.3029], ["H", "2i", 0.2411, 0.2076, 0.0184], ["O", "2i", 0.266, 0.8869, 0.0871], ["O", "2i", 0.2585, 0.3858, 0.7765], ["S", "2i", 0.1459, 0.0642, 0.6114], ["S", "2i", 0.2487, 0.0168, 0.8078], ["S", "2i", 0.279, 0.6587, 0.593], ["S", "2i", 0.3645, 0.8681, 0.4991]], "relaxed_in": "r²SCAN+rVV10", "starting_structure": "a measured one from the Crystallography Open Database"}, "values": {"mean_charges_e": {"C": 0.15, "H": 0.09, "O": -1.15, "S": 0.1}, "charges_of_unlike_sites_e": {"C1": -0.02, "C2": -0.02, "C3": -0.02, "C4": -0.02, "C5": -0.03, "C6": -0.04, "C7": 1.03, "C8": -0.17, "C9": 1.02, "C10": -0.18, "S1": 0.0, "S2": 0.22, "S3": 0.17, "S4": 0.0}, "mean_basin_volumes_Å3": {"C": 9.5, "H": 6.1, "O": 18.1, "S": 24.0}}, "ground_state": {"method": "r²SCAN+rVV10", "program": "our DFT code", "energy_above_hull_meV_per_atom": 259, "magnetic_order": "none"}, "notes_on_the_results": {"notes": ["The remaining notes are on the crystal's structure and ground state.", "In our tests on crystals of molecules, so narrow a gap in r²SCAN+rVV10 was typically 25 to 40% narrower than HSE06's, which may itself be too narrow."]}, "run_times": {"this_property": ["Our DFT code, r²SCAN+rVV10 single point with Bader charges (40 atoms, 90 k-points): 25 s on 16 vCPUs (AMD EPYC)."]}}